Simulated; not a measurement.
{"formula": "MnCo3Zn", "space_group": "Cmcm", "property": "magnetic ground state among collinear orders", "method": {"name": "r²SCAN", "program": "dft", "known_error": "On metals of V to Ni other than oxides and halides in our tests, it told rightly whether a magnet has a net moment or is an antiferromagnet in 82 of 96, made strong magnets' net moments 14% too large on average, and gave moments to 13 of 22 that have no magnetic order. Its competing phases and elements may have used any of our builds. Put on one zero, their energies agreed within 0.13 meV per atom in nine of ten, but about one magnetic run in fifty ended in another state."}, "notes": ["The moments are spins alone, and a site's is that within a sphere whose radius is about 0.4 of its atom's shortest bond.", "A label such as Co1 counts that element's sites, in the structure's order.", "Moments that are too large can reverse the polarisation's sign, as they do in iron.", "r²SCAN puts the magnetic metals Cr, Fe and Co too low in energy beside many of their compounds, so one that has been made can seem unstable, most of all where that element is among its competing phases.", "In our tests r²SCAN made most magnetic metals' net moments too large, a few by over half. A weak moment can be several times too large, and even a large one may not be real."], "caution": "Some of these results are doubtful; see the notes after them.", "values": {"magnetic_order": "ferromagnetic", "kind_of_order_is_decided_in_this_method": true, "net_moment_μB_per_formula_unit": 8.04, "magnetisation_T": 1.61, "site_moments_μB": {"Mn": 3.2, "Co1": 1.93, "Co2": 1.44, "Co3": 1.94, "Zn": -0.08}, "spin_polarisation_at_fermi_level_percent": -47, "list_of_orders": [{"order": "parallel spins", "energy_meV_per_magnetic_atom": 0}, {"order": "spins opposed in none of the Co1–Co1 pairs at 2.35 Å, half of the Co2–Mn pairs at 2.45 Å, none of the Co3–Mn pairs at 2.56 Å and none of the Co1–Co2 pairs at 3.01 Å", "energy_meV_per_magnetic_atom": 63}, {"order": "spins opposed in none of the Co1–Co1 pairs at 2.35 Å, half of the Co2–Mn pairs at 2.45 Å, none of the Co3–Mn pairs at 2.56 Å and all of the Co1–Co2 pairs at 3.01 Å", "energy_meV_per_magnetic_atom": 65}, {"order": "spins opposed in all of the Co1–Co1 pairs at 2.35 Å, 1/4 of the Co2–Mn pairs at 2.45 Å, none of the Co3–Mn pairs at 2.56 Å and none of the Co1–Co2 pairs at 3.01 Å", "energy_meV_per_magnetic_atom": 155}]}, "structure": {"cell": {"a": 4.014, "b": 14.516, "c": 4.008}, "sites": [["Mn", "4c", 0, 0.1529, 0.25], ["Co", "4c", 0, 0.5422, 0.25], ["Co", "4c", 0, 0.7496, 0.25], ["Co", "4c", 0, 0.9572, 0.25], ["Zn", "4c", 0, 0.3501, 0.25]], "relaxed_in": "r²SCAN", "starting_structure": "a calculated one from the Alexandria database"}, "ground_state": {"method": "r²SCAN", "program": "dft", "energy_above_hull_meV_per_atom": 68}, "notes_on_the_results": {"notes": ["By their coarse meshes of k-points, the list's energies can be several meV off.", "The polarisation is averaged over about 0.1 eV, and is negative since it favours the minority spin.", "This is the lowest state found from 41 collinear starts. The list's distances and energies, per Mn or Co atom, are from rougher runs with fewer k-points, on the structure relaxed from parallel spins. With the two compared states relaxed and with the full k-points, the best other state lies 54 meV per Mn or Co atom higher. The list leaves out further states, from +89 up."]}}